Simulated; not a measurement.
{"formula": "CdBeSe2", "space_group": "P-4m2", "property": "orbital make-up of the electronic states", "method": {"name": "r²SCAN, with Löwdin's projections of the states", "program": "our DFT code", "known_error": "In our tests on 61 crystals, our DFT code and VASP agreed within 0.05 eV on a centre and 1 point on a share nine times in ten, but another choice of orbitals often changes a share by 10 to 60% of itself, and typically moves a centre by 0.1 eV, or by 0.3 for an early metal's d and 0.7 for a metal's p."}, "notes": ["Our DFT code projects the states on free atoms' orbitals, made orthogonal by Löwdin's method, and our own script averages over energy, so counts and shares are approximate.", "A shell's centre is the mean energy of the middle 80% of its filled states, over all its element's atoms, and its marks are the means around their 10% and 90% points. Its count includes its share of the bonds, so a formally empty shell has one too.", "In our tests against measurement (in arXiv:1505.05245 and arXiv:2007.11150), r²SCAN put the d states of Zn and Cd 1.6 to 3.2 eV too high.", "Energies are from the valence-band top, and states are counted down to −17 eV. A shell may have gaps between its marks, so its centre is a mean and needn't be a level. Weight in a distant band can pull a mark far out, and the centre too.", "The shares of the highest filled and the lowest empty state are means over any states that are degenerate with them. Those within 0.3 eV can differ, since a flatter band nearby can outweigh that state.", "These states are calculated without spin–orbit coupling, which would split Se 4p.", "The remaining notes are on the crystal's structure and ground state.", "The gap in r²SCAN is typically 20 to 30% too narrow, by our tests."], "caution": "Some of these results are doubtful; see the notes after them.", "structure": {"cell": {"a": 3.912, "c": 5.873}, "sites": [["Cd", "1a", 0, 0, 0], ["Be", "1c", 0.5, 0.5, 0.5], ["Se", "2g", 0, 0.5, 0.2974]], "relaxed_in": "r²SCAN", "starting_structure": "a calculated one from the Open Quantum Materials Database"}, "values": {"filled_shells": {"Cd 4d": {"electrons_per_atom": 10.0, "centre_eV": -8.14, "lower_mark_eV": -8.3, "upper_mark_eV": -7.9}, "Se 4p": {"electrons_per_atom": 4.8, "centre_eV": -2.56, "lower_mark_eV": -4.9, "upper_mark_eV": -0.7}}, "shares_within_0.3_eV_of_the_valence_band_top_percent": {"Se 4p": 93, "Cd 4d": 3, "the rest": 3}, "shares_within_0.3_eV_of_the_conduction_band_bottom_percent": {"Se 4p": 11, "the rest": 89}, "shares_of_the_highest_filled_state_percent": {"Se 4p": 95, "Cd 4d": 4, "the rest": 2}, "shares_of_the_lowest_empty_state_percent": {"Se 4p": 6, "the rest": 94}}, "ground_state": {"method": "r²SCAN", "program": "our DFT code", "energy_above_hull_meV_per_atom": 78, "magnetic_order": "none"}, "notes_on_the_results": {"notes": ["At the conduction-band bottom the band is so light that few k-points lie near it, so the shares within 0.3 eV of it may be off by 10 points.", "The rest of the states lies in shells that aren't named, such as most elements' outer s, or in no orbital, as between the atoms. At the conduction-band bottom it is so large that the named shells are a poor description. Most metals' empty p shells aren't projected on, so their neighbours' counts and shares take in part of that weight."]}, "run_times": {"this_property": ["Our DFT code, r²SCAN single point with density of states (4 atoms, 245 k-points, 1,960-point k-mesh for the density of states): 20 s on 4 vCPUs (AMD EPYC)."]}}